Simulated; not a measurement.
{"formula": "Y3CoO6", "space_group": "Cmc2_1", "property": "piezoelectric response", "method": {"name": "r²SCAN+U (U = 2.3 eV on Co), from the Berry phases and stresses of strained cells, the Born charges and the vibrations at Γ, at 0 K, with those charges from Berry phases, and with the electronic permittivity in HSE06, in its magnetic order", "program": "dft", "known_error": "In our tests of r²SCAN on three crystals like wurtzite, d₃₃ was 2 to 20% from the measured one, and a soft crystal's coefficients, or those whose electrons' and atoms' parts largely cancel, can be much further off; none of those tests was on a magnet."}, "notes": ["Perturbation theory here doesn't take r²SCAN with spin, so the electronic permittivity, on which k² and g rest in part, is HSE06's. In our tests HSE06's electronic permittivity was 5% below the measured one in MnO, and 7 to 25% below PBEsol+U's in four oxides.", "The coefficients are the independent ones of one domain, in Voigt's notation, with x along a and y in the plane of a and b. e is for a held strain, and d for a free crystal. Both change sign in the inverted crystal.", "The remaining notes are on the crystal's structure and ground state.", "In our tests on oxides, the gap in r²SCAN with a U missed measured ones by 0.5 eV on average, and was about as often too wide as too narrow.", "r²SCAN+U can choose the wrong magnetic order, or give one to a crystal that really has none."], "values": {"largest_longitudinal_e_C_per_m2": 0.25, "largest_longitudinal_d_pC_per_N": 4.4, "largest_shear_d_pC_per_N": 11.6, "size_of_hydrostatic_d_pC_per_N": 1.8, "largest_longitudinal_g_mV_m_per_N": 33.5, "largest_thickness_coupling_k2_percent": 0.2, "largest_shear_thickness_coupling_k2_percent": 3.9, "largest_clamped_film_e31f_C_per_m2": 0.66, "largest_harvesting_figure_GPa": 3.5, "e_C_per_m2": {"e15": 0.43, "e24": -0.09, "e31": -0.2, "e32": -0.44, "e33": -0.03}, "d_pC_per_N": {"d15": 11.6, "d24": -1.6, "d31": -0.4, "d32": -1.9, "d33": 0.6}, "elastic_constants_GPa": {"C11": 249, "C12": 75.0, "C13": 91.8, "C22": 234, "C23": 85.3, "C33": 313, "C44": 56.0, "C55": 37.4, "C66": 40.7}}, "structure": {"cell": {"a": 8.851, "b": 11.069, "c": 5.413}, "sites": [["Y", "4a", 0, 0.1025, 0], ["Y", "8b", 0.1964, 0.3918, 0.0504], ["Co", "4a", 0, 0.3142, 0.579], ["O", "4a", 0, 0.2841, 0.2483], ["O", "4a", 0, 0.4589, 0.7486], ["O", "8b", 0.1567, 0.2368, 0.766], ["O", "8b", 0.1606, 0.017, 0.2767]], "relaxed_in": "r²SCAN+U (U = 2.3 eV on Co)", "starting_structure": "a calculated one from the Alexandria database"}, "ground_state": {"method": "r²SCAN+U", "program": "dft", "energy_above_hull_meV_per_atom": 33, "magnetic_order": "ferromagnetic"}, "notes_on_the_results": {"notes": ["The longitudinal e is largest in size along (x, y, z) = (0.82, 0.00, 0.57), at +0.25 C/m². Of that, −0.13 comes from the electrons with the atoms held, and +0.38 from the atoms' shifts.", "A plate's most nearly longitudinal thickness vibration has a coupling k² of up to 0.2%, with the plate's normal along (x, y, z) = (0.79, 0.00, 0.61). Along it, the static permittivity with the cell held is 14.5, and the stiffness against stretching is 219 GPa. A shear thickness vibration's k² is up to 3.9%, with the normal along a. Its motion is along (x, y, z) = (0.00, 0.00, 1.00), with an e of 0.43 C/m² in size and a stiffness at zero field of 37.4 GPa. The static permittivity along that normal is 13.9.", "In a film that its substrate holds in the plane, the transverse coefficient e₃₁,f, which is the charge on its faces for a stretch in the plane, is up to 0.66 C/m² in size, with the film's normal along (x, y, z) = (0.92, 0.00, 0.40). With that normal, e₃₁,f is −0.66 C/m² for a stretch along (x, y, z) = (−0.40, 0.00, 0.92), against −0.29 for one across that. Of the −0.66, +0.36 comes from the electrons with the atoms held, and −1.02 from the atoms' shifts. The harvesting figure e₃₁,f²/ε is up to 3.5 GPa, with the normal along (x, y, z) = (0.92, 0.00, 0.40), where the film's relative permittivity is 14.4.", "In size, the largest longitudinal d is 4.4 pC/N, along (x, y, z) = (0.81, 0.00, 0.59). The largest voltage coefficient g of a plate with electrodes on its faces, which is d over the free crystal's permittivity, both along its normal, is 33.5 mV m/N, along (x, y, z) = (0.81, 0.00, 0.58). The largest shear coefficient of any cut is 11.6 pC/N in size, with the field along a, and the shear in a plane that contains the field. The hydrostatic coefficient, which is the polarisation that an equal pressure on all sides gives, is 1.8 pC/N in size. For a field along the polar axis, in whichever sense gives the larger result, the least of the three principal strain coefficients is −0.6 pC/N. That is no further from zero than its error of 0.8 pC/N, so its sign isn't settled.", "For comparison, the crystal was relaxed again and calculated wholly in PBEsol, with a U of 3.32 eV on Co. Its volume there is 1.9% smaller. Its gap on the k-mesh is then 1.52 eV. That gives a largest longitudinal e of 0.28 C/m² and d of 4.9 pC/N. That relaxation, and any run in PBEsol with phonons or Berry phases, count in this record's times, but not in its values."]}, "run_times": {"this_property": ["r²SCAN+U finite-difference Γ-point phonons with their ground state (20 atoms, 54 k-points, spin-polarised): 17 min on 16 vCPUs (Intel Xeon).", "r²SCAN+U single point with Berry-phase polarisation, 41 runs (20 atoms, spin-polarised): from 21 s (80 k-points) to 1.9 min (96 k-points) on 16 vCPUs, summing to 35 min.", "r²SCAN+U single point with Berry-phase polarisation (20 atoms, 80 k-points, spin-polarised): 56 s on 4 vCPUs (Intel Xeon).", "HSE06 single point (20 atoms, 16 k-points, spin-polarised): 3.5 min on 16 vCPUs (Intel Xeon).", "HSE06 DFPT permittivity and Born charges with their ground state (20 atoms, 16 k-points, further k-points of its own for the field's response, spin-polarised): 7.2 min on 32 vCPUs (Intel Xeon).", "PBEsol+U single point, 5 runs (20 atoms, spin-polarised): from 8 s (24 k-points, light settings) to 70 s (180 k-points) on 4 vCPUs, summing to 2.2 min.", "PBEsol+U search for the lowest filling of the orbitals, 2 runs (20 atoms, 12 k-points, spin-polarised, light settings): 18 to 64 s each on 4 vCPUs (Intel Xeon).", "PBEsol+U relaxation (20 atoms, 48 k-points, spin-polarised, 7 steps): 35 s on 4 vCPUs (Intel Xeon 6975P-C).", "PBEsol+U single point with band energies, 3 runs (20 atoms, 180 k-points, spin-polarised): from 43 s (bands at 11 k-points) to 2.1 min (bands at 28 k-points) on 4 vCPUs, summing to 4.0 min.", "PBEsol+U DFPT Γ-point phonons, permittivity and Born charges with their ground state (20 atoms, 54 k-points, 96-point k-mesh for the field's response in a reduced basis, spin-polarised): 28 min on 16 vCPUs (Intel Xeon).", "PBEsol+U single point with Berry-phase polarisation (20 atoms, 150 k-points, spin-polarised): 70 s on 4 vCPUs (Intel Xeon).", "PBEsol+U single point with Berry-phase polarisation, 6 runs (20 atoms, 150 k-points, spin-polarised): 31 to 96 s each on 16 vCPUs (Intel Xeon), summing to 5.6 min.", "Together these used 28 vCPU-hours."]}}